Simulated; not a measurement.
{"formula": "HfTiO4", "space_group": "P-1", "property": "dielectric response", "method": {"name": "r²SCAN perturbation theory, at 0 K", "program": "dft", "known_error": "In our tests against measurements, in r²SCAN, electronic permittivities over 5, in transition metals' compounds, were typically 16% too high (12 crystals), and static ones from 20 to 40 were 16% off (20, mostly measured at room temperature)."}, "notes": ["The indices and the reflectance, at normal incidence, hold well below the gap and above the vibrations, and the polarisability is by Clausius and Mossotti's relation. A single permittivity is a mean over directions, and the single index and the reflectance follow from the mean electronic permittivity. The principal indices are listed lowest first, and the birefringence is their spread.", "Tensors have x along a and y in the plane of a and b, and a Born tensor is that of the atom at its site's listed position, with a row for each direction of the field. An element's sites are numbered in the structure's order.", "The listed frequencies are harmonic, at Γ and transverse, with each degenerate set given once. Stability away from Γ wasn't calculated.", "The values leave out spin–orbit coupling.", "The remaining notes are on the crystal's structure and ground state.", "In a wide-gap oxide of Ti, V, Nb, Ta, Mo or W, the gap in r²SCAN is typically 0 to 15% below the measured edge of absorption, by our tests."], "caution": "Some of these results are doubtful; see the notes after them.", "structure": {"cell": {"a": 4.88, "b": 5.021, "c": 5.354, "alpha": 94.65, "beta": 92.22, "gamma": 94.22}, "sites": [["Hf", "2i", 0.0248, 0.2801, 0.2184], ["Ti", "2i", 0.473, 0.2427, 0.6911], ["O", "2i", 0.218, 0.0831, 0.8826], ["O", "2i", 0.2474, 0.5915, 0.0779], ["O", "2i", 0.2557, 0.524, 0.5628], ["O", "2i", 0.291, 0.0434, 0.3849]], "relaxed_in": "r²SCAN", "starting_structure": "an ordered model of a disordered alloy, made by putting other elements into a structure from the Materials Project or the Crystallography Open Database and relaxing it with the learned potential PET-OMat"}, "values": {"static_permittivity": 24.3, "electronic_permittivity": 5.32, "ionic_permittivity": 19.0, "refractive_index": 2.31, "principal_refractive_indices": [2.236, 2.308, 2.372], "birefringence": 0.136, "reflectance_below_the_gap": 0.156, "electronic_polarisability_Å3_per_formula_unit": 9.17, "static_permittivity_tensor": [[29.2, 1.6, 1.2], [1.6, 24.5, 3.0], [1.2, 3.0, 19.1]], "electronic_permittivity_tensor": [[5.58, 0.07, 0.1], [0.07, 5.35, 0.05], [0.1, 0.05, 5.02]], "born_charges_e": [{"site": "Hf", "mean": 5.56, "tensor": [[5.93, -0.17, 0.12], [-0.11, 5.68, -0.05], [0.28, -0.09, 5.07]]}, {"site": "Ti", "mean": 5.23, "tensor": [[5.55, 0.27, 0.12], [0.25, 5.29, 0.21], [0, 0.23, 4.85]]}, {"site": "O1", "mean": -2.73, "tensor": [[-2.91, -1.25, 1.13], [-1.09, -2.76, 0.01], [1.17, 0.18, -2.51]]}, {"site": "O2", "mean": -2.78, "tensor": [[-2.96, -0.84, -1.06], [-0.99, -2.62, 0.04], [-1.1, -0.03, -2.74]]}, {"site": "O3", "mean": -2.65, "tensor": [[-2.88, 0.75, 0.3], [0.79, -2.7, 0.05], [0.27, -0.03, -2.36]]}, {"site": "O4", "mean": -2.64, "tensor": [[-2.73, 1.25, -0.61], [1.16, -2.88, -0.26], [-0.62, -0.26, -2.32]]}], "infrared_active_frequencies_cm-1": [144, 164, 207, 240, 285, 331, 334, 366, 419, 481, 506, 543, 588, 652, 733], "permittivity_that_each_adds": [2.4, 0.91, 3.58, 0.86, 1.07, 2.25, 1.64, 1.04, 1.85, 1.58, 0.58, 0.58, 0.56, 0.03, 0.06], "other_optical_frequencies_cm-1": [109, 121, 136, 186, 245, 269, 297, 346, 365, 376, 437, 468, 526, 556, 617, 643, 676, 799], "highest_polar_longitudinal_frequency_cm-1": 831}, "measured": ["Measured on HfTiO4 (orthorhombic, Pbcn): refractive index 2.08 (film, at 550 nm, as deposited, XPS Hf:Ti 0.48:0.52).", "Measured on HfTiO4 (orthorhombic, Pbcn): refractive index 2.2 (film, at 550 nm, annealed, XPS Hf:Ti 0.38:0.62).", "Measured on HfTiO4 (Pbcn): static permittivity 33.3 (ceramic, quenched (high) form).", "Measured on HfTiO4 (alloy, Pbcn): static permittivity 33 (293 K, dielectric measurement at 1 kHz)."], "ground_state": {"method": "r²SCAN", "program": "dft", "energy_above_hull_meV_per_atom": 16, "magnetic_order": "none"}, "notes_on_the_results": {"notes": ["The k-mesh may be coarse for the vibrations. It wasn't refined further, since a small error in their forces would change the static permittivity by under 4%.", "Of the 19.0 that the ions add to the mean permittivity, 3.58 comes from the vibration at 207 cm⁻¹ (kinetic energy 83% O and 14% Hf), 2.40 from that at 144 cm⁻¹ (79% O and 16% Hf) and 2.25 from that at 331 cm⁻¹ (78% O and 17% Ti). The polar vibrations' mean frequency, weighted by what each adds and taken over inverse squares, is 241 cm⁻¹.", "The lowest optical vibration's kinetic energy is 69% Hf and 27% O, and the highest one's 97% O.", "The structure's symmetry forbids piezoelectricity."]}, "run_times": {"this_property": ["r²SCAN DFPT Γ-point phonons, permittivity and Born charges with their ground state (12 atoms, 80 k-points, 80-point k-mesh for the density and further k-points of its own for the field's response): 1.7 min on 4 vCPUs (Intel Xeon Platinum 8488C)."]}}